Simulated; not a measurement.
{"formula": "Cu3AsSe4", "space_group": "I-42m", "property": "phonon spectrum", "method": {"name": "harmonic phonons by finite displacements in r²SCAN", "program": "The DFT code for the forces and phonopy 4.13 for the interpolation, with our own scripts for the force constants and sums", "known_error": "In our tests on crystals that r²SCAN makes metals without moments, the entropy at 298 K was typically 2% from the measured one and at worst 13% too low (13 crystals), the highest optical frequency at Γ, without any longitudinal shift, typically 4% and at worst 14% (14), and the zone's boundary wasn't tested."}, "notes": ["The force constants are from frozen waves at 4 distinct wavevectors, on a superlattice that is at least 11 Å across.", "The electrons are smeared by 0.15 eV, which weakens any anomaly that comes from the Fermi surface.", "The sums over the modes are given whether or not the crystal survives to each temperature, and leave out anharmonicity, thermal expansion and the electrons' part.", "The k-points can move a metal's low modes far: in our tests a denser mesh raised one by half in one metal, and made a large imaginary one real in another.", "An instability that the Fermi surface causes between the calculated wavevectors could be missed, as could a weak one to a uniform strain.", "The Debye temperature is that of a Debye spectrum with the same mean frequency, and can lie far from the usual one, which rests on the sound waves.", "The dispersion's lines are in the reciprocal axes of the conventional cell, and run from Γ up to the wave that doubles the primitive cell. A point with * is interpolated, which is least sure for the lowest branches, and can make a real mode imaginary.", "Wavevectors q are in the reciprocal axes of the conventional cell.", "The remaining notes are on the crystal's structure and ground state.", "r²SCAN puts Cu's and Ag's filled d levels too high, so such a compound's gap is typically 0.6 to 1.1 eV too narrow, and can close."], "caution": "The crystal's structure or ground state is in some doubt; see the notes after the results.", "values": {"has_imaginary_modes": false, "highest_frequency_cm-1": 231, "optical_frequencies_at_gamma_cm-1": [62, 62, 75, 85, 85, 94, 148, 150, 150, 153, 182, 182, 188, 189, 189, 199, 199, 213, 213, 217, 228], "frequencies_at_zone_boundary_cm-1": {"q = (0, 0, 1)": [42, 42, 60, 60, 61, 72, 74, 74, 105, 114, 151, 151, 168, 172, 190, 190, 195, 196, 196, 198, 210, 227, 227, 231], "q = (1/2, 1/2, 0)": [48, 51, 51, 51, 53, 62, 66, 89, 125, 127, 130, 151, 166, 179, 188, 189, 194, 195, 196, 198, 202, 222, 223, 223], "q = (1/2, 0, 1/2)": [54, 55, 61, 62, 69, 77, 86, 92, 116, 119, 143, 145, 160, 178, 180, 186, 193, 195, 200, 200, 208, 214, 220, 229]}, "dispersion_cm-1": {"(ζ, 0, 0)": {"ζ = 0": [0, 0, 0, 62, 62, 75, 85, 85, 94, 148, 150, 150, 153, 182, 182, 188, 189, 189, 199, 199, 213, 213, 217, 228], "ζ = 1/4*": [33, 37, 58, 63, 66, 72, 81, 82, 95, 142, 144, 152, 157, 181, 181, 186, 189, 194, 201, 202, 209, 213, 222, 222], "ζ = 1/2*": [54, 56, 58, 59, 71, 82, 83, 92, 109, 130, 134, 151, 159, 178, 181, 188, 189, 194, 201, 204, 207, 215, 219, 228], "ζ = 3/4*": [48, 54, 61, 62, 63, 78, 79, 79, 111, 120, 142, 151, 165, 172, 185, 190, 191, 195, 195, 204, 209, 222, 227, 230], "ζ = 1": [42, 42, 60, 60, 61, 72, 74, 74, 105, 114, 151, 151, 168, 172, 190, 190, 195, 196, 196, 198, 210, 227, 227, 231]}, "(ζ, ζ, 0)": {"ζ = 0": [0, 0, 0, 62, 62, 75, 85, 85, 94, 148, 150, 150, 153, 182, 182, 188, 189, 189, 199, 199, 213, 213, 217, 228], "ζ = 1/8*": [21, 25, 44, 63, 65, 72, 82, 83, 94, 144, 146, 152, 156, 181, 183, 184, 190, 192, 198, 202, 210, 214, 219, 225], "ζ = 1/4*": [37, 46, 62, 63, 67, 74, 80, 85, 87, 138, 143, 150, 160, 177, 184, 186, 192, 195, 198, 204, 207, 217, 220, 221], "ζ = 3/8*": [47, 53, 56, 58, 62, 65, 65, 88, 110, 130, 139, 150, 163, 178, 187, 188, 194, 196, 197, 200, 204, 219, 222, 222], "ζ = 1/2": [48, 51, 51, 51, 53, 62, 66, 89, 125, 127, 130, 151, 166, 179, 188, 189, 194, 195, 196, 198, 202, 222, 223, 223]}, "(0, 0, ζ)": {"ζ = 0": [0, 0, 0, 62, 62, 75, 85, 85, 94, 148, 150, 150, 153, 182, 182, 188, 189, 189, 199, 199, 213, 213, 217, 228], "ζ = 1/4*": [17, 17, 31, 61, 61, 73, 83, 83, 90, 146, 150, 150, 156, 181, 184, 189, 189, 189, 199, 199, 215, 215, 216, 228], "ζ = 1/2*": [31, 31, 59, 60, 60, 68, 80, 80, 83, 139, 150, 150, 161, 177, 189, 189, 189, 192, 198, 198, 215, 220, 220, 230], "ζ = 3/4*": [40, 40, 59, 59, 63, 75, 76, 76, 86, 127, 151, 151, 165, 174, 189, 189, 194, 195, 197, 197, 212, 225, 225, 231], "ζ = 1": [42, 42, 60, 60, 61, 72, 74, 74, 105, 114, 151, 151, 168, 172, 190, 190, 195, 196, 196, 198, 210, 227, 227, 231]}}, "density_of_states": {"bin_width_cm-1": 20, "percent_of_modes": [0, 1, 11, 15, 7, 2, 6, 8, 7, 22, 12, 9]}, "mean_frequency_cm-1": 142, "mean_frequency_by_element_cm-1": {"Cu": 127, "As": 169, "Se": 147}, "debye_temperature_of_the_mean_frequency_K": 273, "widest_gap_cm-1": 0, "zero_point_energy_meV_per_atom": 26.4, "vibrational_free_energy_meV_per_atom": {"50 K": 25, "100 K": 20, "200 K": -3, "298 K": -37, "600 K": -186, "1000 K": -443}, "vibrational_entropy_J_per_K_mol_atoms": {"50 K": 5.4, "100 K": 14.7, "200 K": 28.8, "298 K": 38.1, "600 K": 55.1, "1000 K": 67.8}, "isochoric_heat_capacity_J_per_K_mol_atoms": {"50 K": 9.2, "100 K": 17.5, "200 K": 22.6, "298 K": 23.8, "600 K": 24.7, "1000 K": 24.8}, "isochoric_specific_heat_at_298_K_J_per_g_K": 0.328, "mean_on_site_force_constant_N_per_m": {"Cu": 73, "As": 146, "Se": 117}, "rms_displacement_along_one_axis_at_298_K_Å": {"Cu": 0.128, "As": 0.095, "Se": 0.105}, "rms_displacement_along_one_axis_at_0_K_Å": {"Cu": 0.052, "As": 0.042, "Se": 0.044}, "rms_displacement_by_axis_at_298_K_Å": {"Cu": {"c": 0.129, "perpendicular to c": 0.127}, "As": {"c": 0.094, "perpendicular to c": 0.096}, "Se": {"c": 0.105, "perpendicular to c": 0.105}}}, "measured": ["Measured: Debye temperature 169 K (300 K).", "Measured: standard entropy 325 J/(mol K) (298 K, EMF)."], "structure": {"cell": {"a": 5.566, "c": 11.049}, "sites": [["Cu", "2a", 0, 0, 0], ["Cu", "4d", 0, 0.5, 0.25], ["As", "2b", 0, 0, 0.5], ["Se", "8i", 0.2462, 0.2462, 0.1289]], "relaxed_in": "r²SCAN", "starting_structure": "a calculated one from the Materials Project"}, "ground_state": {"method": "r²SCAN", "program": "dft", "energy_above_hull_meV_per_atom": 0, "magnetic_order": "none"}, "notes_on_the_results": {"notes": ["The zone's boundary is listed only where a wave doubles the cell. The softest mode there has 51% of its kinetic energy on Se and 49% on Cu, and moves the atoms mostly perpendicular to c. Cu moves furthest.", "The spectrum has no gap wider than 6 cm⁻¹.", "The remaining notes are on the crystal's structure and ground state.", "Learned potentials relaxed some other structures of this formula and put them higher, and DFT didn't calculate them, so one may still be lower."]}, "run_times": {"this_property": ["r²SCAN single point (8 atoms, 600 k-points): 30 s on 4 vCPUs (AMD EPYC).", "r²SCAN single point, 34 runs: from 25 s (8 atoms, 600 k-points) to 87 s (16 atoms, 300 k-points) on 16 vCPUs (AMD EPYC), summing to 35 min.", "phonopy, phonon spectrum and thermal properties from given force constants (8 atoms): 2 s on 4 vCPUs (AMD EPYC).", "phonopy, phonon density of states from given force constants (8 atoms): 2 s on 4 vCPUs (AMD EPYC).", "phonopy, phonon dispersion from given force constants (8 atoms): 2 s on 4 vCPUs (AMD EPYC).", "Together these used 9.4 vCPU-hours."]}}